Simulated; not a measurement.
{"formula": "V2CrNi", "space_group": "P4/mmm", "property": "relaxed structure and formation energy", "method": {"name": "r²SCAN", "program": "dft", "known_error": "On magnetic metals in our tests, it missed measured formation enthalpies by 0.08 eV per atom and volumes by 2% on average. Its competing phases and elements may have used any of our builds. Put on one zero, their energies agreed within 0.13 meV per atom in nine of ten, but about one magnetic run in fifty ended in another state."}, "notes": ["A learned potential took the relaxation's first steps, and DFT finished it. No distortion of lower symmetry was looked for, except any that an order of spins or orbitals brings, so the crystal may be unstable against one.", "The hull is built from a list of measured and predicted phases of these elements, in the same method. Most of those were relaxed by a learned potential and then loosely by DFT, which in a few left the potential's cell as it was.", "In our tests the cohesive energies of 22 transition metals missed by 0.4 eV per atom on average, and a compound carries its elements' errors in proportion.", "The states at the Fermi level are averaged over about 0.1 eV.", "The formation energy is relative to bcc V, antiferromagnetic bcc Cr and ferromagnetic fcc Ni.", "r²SCAN puts the magnetic metals Cr, Fe and Co too low in energy beside many of their compounds, so one that has been made can seem unstable, most of all where that element is among its competing phases. In our tests, the formation energies of CoSb, Co₂P, Zr₂Co, HfCo₂, FeGe, FeSi and Cr₃Si lay about 0.1 to 0.2 eV per atom above measured ones, but those of Pt's alloys with Cr or Fe (CrPt₃, FePt, FePt₃ and Fe₃Pt) lay about as far below.", "r²SCAN can give a metal moments that are too large, or that the real one lacks, and can choose the wrong order."], "structure": {"cell": {"a": 4.093, "c": 2.977}, "sites": [["V", "2e", 0, 0.5, 0.5], ["Cr", "1a", 0, 0, 0], ["Ni", "1c", 0.5, 0.5, 0]], "relaxed_in": "r²SCAN", "before_relaxation": {"source": "a calculated one from the Alexandria database", "space_group": "P4/mmm", "cell": {"a": 4.052, "c": 2.991}, "sites": [["V", "2e", 0, 0.5, 0.5], ["Cr", "1a", 0, 0, 0], ["Ni", "1c", 0.5, 0.5, 0]]}}, "values": {"formation_energy_eV_per_atom": -0.074, "energy_above_hull_meV_per_atom": 63, "cohesive_energy_eV_per_atom": 4.44, "band_gap_eV": 0.0, "states_at_fermi_level_per_eV_per_atom": 0.53, "unenhanced_sommerfeld_coefficient_mJ_per_K2_per_mol_of_atoms": 1.26, "density_g_per_cm3": 7.08, "volume_Å3_per_atom": 12.47, "magnetic_order": "ferrimagnetic", "kind_of_order_is_decided_in_this_method": true, "net_moment_μB_per_formula_unit": 1.74, "dimensions_of_bonding": 3, "is_polar": false, "nearest_neighbours_Å": {"V–Cr": 2.53, "V–Ni": 2.53}, "neighbours": {"V": "4 Cr at 2.53 Å, 4 Ni at 2.53 Å and 6 V (4 at 2.89 and 2 at 2.98 Å)", "Cr": "8 V at 2.53 Å, 4 Ni at 2.89 Å and 2 Cr at 2.98 Å", "Ni": "8 V at 2.53 Å, 4 Cr at 2.89 Å and 2 Ni at 2.98 Å"}, "lowest_mixture_of_other_formulas": [{"formula": "V3Ni2", "space_group": "P2/m", "share_of_atoms": 0.417, "formation_energy_eV_per_atom": -0.192, "structure_is_from": "the Materials Project"}, {"formula": "V3Ni", "space_group": "Pm-3n", "share_of_atoms": 0.333, "formation_energy_eV_per_atom": -0.17, "structure_is_from": "the Materials Project"}, {"formula": "Cr", "share_of_atoms": 0.25}], "energy_above_that_mixture_meV_per_atom": 63}, "notes_on_the_results": {"notes": ["Another structure of this formula, one built by analogy with a form of V₂CrFe, in space group Fm-3m, lies 53 meV per atom above the crystal."]}, "run_times": {"relaxation_and_ground_state": ["The learned potential PET-OMat, first guess at the structure, which DFT may not use (4 atoms): 8 s on 4 vCPUs (AMD EPYC).", "r²SCAN single point, 2 runs (4 atoms, spin-polarised): 16 s (180 k-points) and 32 s (512 k-points, light settings) on 4 vCPUs (Intel Xeon).", "r²SCAN relaxation (4 atoms, 784 k-points, spin-polarised, 7 steps): 17 s on 4 vCPUs (Intel Xeon).", "r²SCAN relaxation, 2 runs (spin-polarised): 21 s (8 atoms, 392 k-points, 5 steps) and 23 s (4 atoms, 4,312 k-points, 7 steps) on 16 vCPUs (Intel Xeon).", "r²SCAN single point, 18 runs: from 5 s (4 atoms, 576 k-points, light settings) to 97 s (8 atoms, 864 k-points, spin-polarised) on 4 vCPUs (Intel Xeon), summing to 6.5 min.", "r²SCAN relaxation (8 atoms, 392 k-points, spin-polarised, 5 steps): 81 s on 16 vCPUs (Intel Xeon).", "r²SCAN single point with band energies (4 atoms, 4,312 k-points, bands at 373 k-points, spin-polarised): 16 s on 16 vCPUs (Intel Xeon).", "Together these used 68 vCPU-minutes."]}}